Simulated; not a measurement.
{"formula": "CaScAs", "space_group": "I4/mmm", "property": "optical response and colour of a metal", "method": {"name": "r²SCAN", "program": "dft", "known_error": "In our tests on 21 metals, its reflectance near 633 nm missed the measured one by 4 percentage points in the median, but by 19 to 28 in copper, TiN and AuAl₂, and in an earlier test by 38 in VN."}, "notes": ["The spectrum is that of independent particles, without local fields or spin–orbit coupling. The free electrons' damping isn't calculated, but taken as 0.1 eV. The transitions between bands are smeared by 0.1 eV, and their lifetimes, which would smooth peaks and dips, are left out.", "A reflectance is a flat surface's at normal incidence, and the colour is that of its mirror reflection in daylight. They and ε are means over polarisations. The film is free-standing and has that mean ε, and the sunlight is AM1.5G. The sphere is far smaller than the wavelength, and a value for a range is a mean over photon energy. The dip is the lowest clear local minimum from 390 to 750 nm, and its place is only rough.", "These are the figures of the magnetic order that is given, and can change much with that order. The plasma energy and colour can be far off if the moments are false.", "The lowest plasmon is taken as the first energy at which ε₁ rises through zero with an ε₂ under 2, or under 5 if that zero is sharp. The strongest peak of energy loss can lie far higher. Over 8 eV ε₁ often grazes zero, so the plasmon can be many eV wide, and another zero could have counted. Its energy hasn't been tested against measurement.", "The remaining notes are on the crystal's structure and ground state.", "r²SCAN can give a metal moments that are too large, or that the real one lacks, and can choose the wrong order."], "caution": "The crystal's structure or ground state is in some doubt; see the notes after the results.", "structure": {"cell": {"a": 4.311, "c": 15.37}, "sites": [["Ca", "4e", 0, 0, 0.1751], ["Sc", "4c", 0, 0.5, 0], ["As", "4e", 0, 0, 0.3732]], "relaxed_in": "r²SCAN", "starting_structure": "a calculated one, made by putting other elements into a structure from the Materials Project or the Crystallography Open Database and relaxing it with the learned potential PET-OMat"}, "values": {"unscreened_plasma_energy_of_free_electrons_eV": 2.54, "least_unscreened_plasma_energy_over_polarisations_eV": 1.12, "polarisation_of_plasmon_and_onset": "across c", "lowest_plasmon_eV": 14.46, "interband_onset_eV": null, "reflectance_percent": {"450 nm": 37, "550 nm": 26, "633 nm": 25, "650 nm": 25}, "permittivity_at_633_nm": {"ε1": 6.1, "ε2": 4.7}, "dip_in_reflectance": {"wavelength_nm": 590, "reflectance_percent": 23}, "interband_ε2": {"0.5 eV": 11, "0.75 eV": 8.6, "1 eV": 8.3, "1.25 eV": 6.3, "1.5 eV": 6.0, "2 eV": 4.4, "3 eV": 10, "5 eV": 8.8}, "colour_CIELAB": {"L*": 58, "a*": 1, "b*": -14, "C*": 14}, "sunlight_absorbed_by_an_opaque_piece_percent": 67, "daylight_through_a_10_nm_film_percent": 62, "width_of_hyperbolic_range_eV": 0.17, "absorption_of_a_small_sphere_in_water_um2_per_um3": {"400 to 700 nm": 8.3, "700 to 1350 nm": 9.4}, "mean_interband_ε2_from_800_to_2500_nm": 7.8}, "ground_state": {"method": "r²SCAN", "program": "dft", "energy_above_hull_meV_per_atom": 14, "magnetic_order": "ferromagnetic", "kind_of_order_is_decided_in_this_method": false}, "notes_on_the_results": {"notes": ["The free electrons' plasma energy is 2.54 eV (3.0 across c and 1.1 along c). The plasmon is given for light polarised across c, where the crystal conducts best. That polarisation's ε₁ first rises through zero at 1.08 eV, but with an ε₂ of 6.9 that is too damped to count as a plasmon. The lowest zero that is sharp, or has little loss, is the plasmon at 14.46 eV.", "Up to 8 eV, the mean ε₂ of the transitions between bands has local peaks of 11 at 0.5 eV and 12 at 3.6 eV. For light polarised across c, the ε₂ of the transitions between bands is already over 1 at 0.3 eV, the lowest energy that is looked at, so no onset is given. A clear window, in which it stays under 1 just above the plasmon, is looked for only where the plasmon lies under 5 eV.", "Between 0.5 and 5 eV, a small sphere of it in water absorbs with its most prominent peak at 1.16 eV, where its cross-section for each volume is 11 μm² per μm³ and ε is 0.89 + 6.2i for the polarisation that absorbs most. By 5 eV that cross-section has risen further, to 50. The sphere's plasmon needs ε₁ near −3.5 and a small ε₂.", "From 0.32 eV to 0.49 eV the crystal is hyperbolic: ε₁ is negative for one polarisation and positive for another, and in both larger in size than ε₂. The loss matters least at 0.36 eV, where ε is −45 + 29i across c and 8.7 + 5.4i along c. Its lower end is set by the positive ε₁, and just beyond it ε is 5.4 + 6.2i along c. Its upper end is set by the negative ε₁, and just beyond it ε is −21 + 21i across c.", "The remaining notes are on the crystal's structure and ground state.", "The magnetic order is undecided, since the lowest states are too close to rank with confidence."]}, "run_times": {"this_property": ["r²SCAN single point with independent-particle optics (6 atoms, 784 k-points, 392-point k-mesh for the optics, 99 bands, k·p interpolation between the k-points, spin-polarised): 98 s on 4 vCPUs (AMD EPYC)."]}}